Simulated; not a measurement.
{"formula": "Sr3Rh2O6", "space_group": "R-3c", "property": "lattice thermal conductivity", "of": {"temperature_K": 600}, "method": {"name": "the phonons' Boltzmann equation with three-phonon, four-phonon and isotope scattering, and wave-like tunnelling between branches, on forces from r²SCAN", "program": "The DFT code, phono3py 4.13 and FourPhonon 1.3, with our own scripts for the force constants", "known_error": "In our test of r²SCAN near 300 K on 7 crystals with such strongly damped phonons, it was typically a factor of 1.4 from the measured value, and mostly too low."}, "notes": ["The crystal is taken as perfectly ordered, and any mixing of its elements on one kind of site, as in a solid solution, would usually lower the conductivity, and greatly if their masses differ widely.", "The conductivity is a mean over directions, for the perfect lattice as it is at 0 K, whether or not that survives to this temperature.", "The force constants were fitted to the forces in 64 randomly displaced supercells, with Born charges found by perturbation theory with r²SCAN.", "The strongest bonds set the cubic forces' share, which says little of a loosely held atom.", "The carriers' medians are weighted by the heat that each mode carries, and that of the free path needn't be the product of the other two. These medians follow whichever modes still carry the heat, so more scattering can raise them.", "Branches are counted from the lowest at each wavevector.", "The phonons' mesh has 375 wavevectors, and a listed mode's share of the heat is that of all its equivalent wavevectors together. The modes nearest Γ also stand for the longer waves that the mesh misses, so their shares, and those of the lowest frequencies, depend on the mesh.", "Tunnelling between branches is in the conductivity, and is left out of the shares of the heat and of the medians.", "An element's sites are numbered in the order in which the structure lists them.", "Wavevectors q are in the reciprocal axes of the conventional cell.", "The remaining notes are on the crystal's structure and ground state.", "In our tests on compounds of Rh, Ir, Pd, Pt or Au with oxygen or a halogen, the gap in r²SCAN was typically 30 to 50% narrower than HSE06's, which may itself be too wide."], "caution": "Some of these results are doubtful; see the notes after them.", "values": {"conductivity_W_per_m_K": 2.6, "conductivity_by_axis_W_per_m_K": {"a": 2.1, "b": 2.1, "c": 3.8}, "isotopically_pure_conductivity_W_per_m_K": 2.6, "conductivity_in_100_nm_grains_W_per_m_K": 2.3, "conductivity_by_axis_within_one_100_nm_grain_W_per_m_K": {"a": 1.8, "b": 1.8, "c": 3.4}, "frequency_below_which_heat_is_carried_in_100_nm_grains_cm-1": {"50%": 77, "90%": 240}, "percent_of_heat_by_the_lowest_three_branches_in_100_nm_grains": 62, "lattice_thermal_diffusivity_mm2_per_s": 0.9, "isochoric_heat_capacity_MJ_per_m3_K": 2.93, "heat_carriers": {"median_free_path_nm": 10, "median_speed_km_per_s": 3.0, "median_lifetime_ps": 3.1, "percent_of_heat_capacity_that_carries_half_the_heat": 0.99}, "frequency_below_which_heat_is_carried_cm-1": {"50%": 69, "90%": 208}, "percent_of_heat_by_frequency_cm-1": {"0 to 50": 33, "50 to 100": 38, "100 to 150": 11, "150 to 200": 8, "200 to 250": 3, "250 to 300": 2, "300 to 350": 1, "over 350": 4}, "percent_of_heat_by_branch": {"1": 20, "2": 25, "3": 23, "4": 3, "5": 1, "6": 1, "7 to 66": 27}, "modes_that_carry_the_most_heat": [{"branch": 3, "at": "q = (1/5, 0, 0)", "equivalent_wavevectors": 6, "frequency_cm-1": 46, "speed_km_per_s": 5.5, "lifetime_ps": 9.5, "percent_of_heat": 6.4}, {"branch": 2, "at": "q = (1/5, 0, 0)", "equivalent_wavevectors": 6, "frequency_cm-1": 26, "speed_km_per_s": 3.2, "lifetime_ps": 19, "percent_of_heat": 4.3}, {"branch": 2, "at": "q = (1/5, 0, 1/5)", "equivalent_wavevectors": 6, "frequency_cm-1": 34, "speed_km_per_s": 3.5, "lifetime_ps": 15, "percent_of_heat": 3.1}, {"branch": 3, "at": "q = (1/5, 0, 1/5)", "equivalent_wavevectors": 6, "frequency_cm-1": 57, "speed_km_per_s": 5.4, "lifetime_ps": 6.0, "percent_of_heat": 3.0}, {"branch": 3, "at": "q = (0, 0, 1/5)", "equivalent_wavevectors": 2, "frequency_cm-1": 37, "speed_km_per_s": 6.2, "lifetime_ps": 15, "percent_of_heat": 2.9}, {"branch": 2, "at": "q = (0, 1/5, 1/5)", "equivalent_wavevectors": 6, "frequency_cm-1": 36, "speed_km_per_s": 3.5, "lifetime_ps": 14, "percent_of_heat": 2.9}, {"branch": 3, "at": "q = (0, 1/5, 1/5)", "equivalent_wavevectors": 6, "frequency_cm-1": 53, "speed_km_per_s": 5.1, "lifetime_ps": 5.6, "percent_of_heat": 2.5}, {"branch": 1, "at": "q = (1/5, 0, 0)", "equivalent_wavevectors": 6, "frequency_cm-1": 23, "speed_km_per_s": 2.8, "lifetime_ps": 12, "percent_of_heat": 2.1}], "heat_capacity_weighted_anharmonic_linewidth_percent_of_frequency": 5.6, "cubic_forces_at_classical_thermal_displacements_percent_of_harmonic": 22, "four_phonon_percent_of_heat_carrying_phonons_scattering": 9, "tunnelling_percent_of_conductivity": 23}, "structure": {"cell": {"a": 9.473, "c": 11.416}, "sites": [["Sr", "18e", 0.3671, 0, 0.25], ["Rh", "6a", 0, 0, 0.25], ["Rh", "6b", 0, 0, 0], ["O", "36f", 0.0282, 0.1733, 0.3832]], "relaxed_in": "r²SCAN", "starting_structure": "a guess, made by putting other elements into another crystal's structure, and relaxing or resizing it with learned potentials"}, "ground_state": {"method": "r²SCAN", "program": "dft", "energy_above_hull_meV_per_atom": 16, "magnetic_order": "none"}, "notes_on_the_results": {"notes": ["The conductivity would be 8% higher without four-phonon scattering, and unchanged in the relaxation-time approximation.", "Our own correction for the longest sound waves, which phono3py's mesh samples poorly, gives 10% of the conductivity.", "The grains' walls are taken to scatter every phonon. The conductivity in grains includes 0.62 W/(m K) of tunnelling, which was calculated again with the walls' scattering added to the modes' widths. The values by axis within one grain include tunnelling.", "Tunnelling isn't calculated again for the mean values without four-phonon scattering and with one isotope of each element, but is held at 0.62 W/(m K).", "By the fitted force constants, the lowest optical mode at Γ is 107 cm⁻¹, moving the atoms mostly perpendicular to c, with 46% of its kinetic energy on Sr, 44% on Rh (44% on Rh1) and 10% on O; and the lowest mode of the waves that double the cell, at q = (1/2, 0, 1/2), is 67 cm⁻¹, moving the atoms mostly perpendicular to c, with 51% of its kinetic energy on Sr, 34% on Rh (21% on Rh1 and 13% on Rh2) and 15% on O. A mode can be low because its atoms are heavy, so these shares needn't show which atom is held most loosely.", "At 600 K its phonons are strongly damped. Heat then also shifts their frequencies, which is left out, and can change the value by a third or more.", "A separate calculation of its harmonic spectrum, by frozen waves, found no imaginary mode at its own wavevectors."]}, "run_times": {"this_property": ["Drawing of randomly displaced supercells: 2 s on 4 vCPUs (Intel Xeon).", "r²SCAN single point, 68 runs: from 14 s (88 atoms, 4 k-points) to 75 s (110 atoms, 6 k-points) on 16 vCPUs (Intel Xeon), summing to 40 min.", "r²SCAN DFPT permittivity and Born charges with their ground state (22 atoms, 108 k-points, further k-points of its own for the field's response): 49 s on 16 vCPUs (Intel Xeon).", "phono3py and FourPhonon, phonon Boltzmann transport with three-phonon scattering and randomly sampled four-phonon processes, after a fit of force constants to given forces (22 atoms, 375 three-phonon q-points): 4.2 min on 16 vCPUs (AMD EPYC).", "Together these used 12 vCPU-hours."]}}